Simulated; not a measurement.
{"formula": "La6FeAl2", "space_group": "P-62m", "property": "magnetic ground state among collinear orders", "method": {"name": "r²SCAN", "program": "dft", "known_error": "On metals of V to Ni other than oxides and halides in our tests, it told rightly whether a magnet has a net moment or is an antiferromagnet in 82 of 96, made strong magnets' net moments 14% too large on average, and gave moments to 13 of 22 that have no magnetic order. Its competing phases and elements may have used any of our builds. Put on one zero, their energies agreed within 0.13 meV per atom in nine of ten, but about one magnetic run in fifty ended in another state."}, "notes": ["The moments are spins alone, and a site's is that within a sphere whose radius is about 0.4 of its atom's shortest bond.", "A label such as La1 counts that element's sites, in the structure's order.", "r²SCAN puts the magnetic metals Cr, Fe and Co too low in energy beside many of their compounds, so one that has been made can seem unstable, most of all where that element is among its competing phases.", "Plain r²SCAN's moments in the antiferromagnetic metals that we tested were about right where the measured ones are large, but 1 to 2 μB too high where those are about 2 μB or less. Plain r²SCAN also gives moments, small or large, to many metals that have no magnetic order."], "caution": "Some of these results are doubtful; see the notes after them.", "values": {"magnetic_order": "antiferromagnetic", "kind_of_order_is_decided_in_this_method": true, "net_moment_μB_per_formula_unit": 0.0, "site_moments_μB": {"La1": [0.18, -0.18, 0.11, -0.11], "Fe": [2.67, -2.67]}, "list_of_orders": [{"order": "the ground state's order (spins opposed in all of the Fe–Fe pairs at 4.65 Å and 2/3 at 8.27 Å)", "energy_meV_per_magnetic_atom": -192}, {"order": "spins opposed in all of the Fe–Fe pairs at 4.65 Å and none at 8.27 Å", "energy_meV_per_magnetic_atom": -139}, {"order": "spins opposed in none of the Fe–Fe pairs at 4.65 Å and 2/3 at 8.27 Å", "energy_meV_per_magnetic_atom": -23}, {"order": "parallel spins", "energy_meV_per_magnetic_atom": 0}]}, "structure": {"cell": {"a": 8.27, "c": 4.639}, "sites": [["La", "3f", 0.419, 0, 0], ["La", "3g", 0.7674, 0, 0.5], ["Fe", "1a", 0, 0, 0], ["Al", "2d", "1/3", "2/3", 0.5]], "relaxed_in": "r²SCAN", "starting_structure": "a calculated one from the Alexandria database"}, "ground_state": {"method": "r²SCAN", "program": "dft", "energy_above_hull_meV_per_atom": 94}, "notes_on_the_results": {"notes": ["By their coarse meshes of k-points, the list's energies can be several meV off.", "The crystal's relaxation moved far from the starting structure.", "Spins are opposed in all of the Fe–Fe pairs at 4.64 Å. The spins form alternating (101) layers, 3.9 Å apart.", "This is the lowest state found from nine collinear starts. The list's distances and energies, per Fe, are from rougher runs with fewer k-points, on the structure relaxed from parallel spins. With the two compared states relaxed and with the full k-points, this state lies 210 meV per Fe below parallel spins. The list leaves out the state without moments, which lies at +625.", "In its magnetic order, a distortion shifts atoms by up to 0.03 Å, which is averaged out in the structure that is given."]}}